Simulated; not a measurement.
{"material": "amorphous Hf₆₇Sc₃₃ oxide", "nominal_atomic_percent": {"Hf": 23.63, "O": 64.73, "Sc": 11.64}, "how_its_cells_were_made": "The learned potential PET-MAD-S 1.6 cooled 6 melts of about 102 atoms (starting temperature 4200 to 4500 K) at 94 to 280 K/ps, with its pressure corrected to DFT's, to 45% of their starting temperature, and then to 300 K in a few ps. VASP, in r²SCAN+rVV10 without spin, then relaxed each glass's atoms and volume at 0 K. Springs kept the hot anions from pairing. So fast a quench leaves more disorder than a real glass has, and the composition may really crystallise or unmix.", "cell": "Number 3 of 6. One cell's values scatter about the glass's.", "atoms_in_the_cell": {"Hf": 24, "O": 66, "Sc": 12}, "structure": {"method": "A learned potential's quench, last relaxed in r²SCAN+rVV10 by our DFT code.", "cubic_cell_side_angstrom": 10.671, "positions_angstrom": {"Hf": [[4.61, 6.0, 8.98], [2.76, 8.54, 10.07], [3.52, 0.8, 1.45], [7.61, 0.41, 3.3], [1.33, 6.3, 8.18], [0.39, 10.27, 4.44], [2.24, 2.64, 9.18], [10.01, 4.51, 10.06], [1.97, 2.39, 5.38], [4.21, 8.13, 3.3], [6.27, 8.8, 5.84], [7.92, 3.09, 1.73], [6.86, 1.36, 6.45], [1.0, 8.26, 2.18], [10.29, 0.57, 0.88], [1.42, 10.24, 7.58], [7.52, 5.91, 7.71], [2.64, 5.43, 1.18], [9.59, 2.57, 7.74], [1.72, 5.58, 4.68], [4.85, 3.28, 3.48], [6.62, 6.0, 0.93], [9.56, 7.71, 5.97], [5.95, 8.99, 0.53]], "O": [[5.72, 2.04, 7.96], [8.79, 4.28, 3.47], [6.9, 2.86, 10.63], [0.19, 2.55, 6.24], [2.62, 3.48, 0.45], [0.74, 1.48, 3.92], [7.1, 9.47, 2.23], [6.3, 10.58, 10.04], [9.98, 2.49, 2.05], [7.53, 7.81, 0.09], [8.33, 1.05, 7.92], [3.22, 6.81, 4.46], [9.32, 10.18, 10.17], [0.8, 1.15, 8.61], [3.25, 4.49, 2.84], [4.64, 5.28, 0.38], [8.2, 1.04, 1.34], [3.25, 6.39, 7.42], [1.13, 6.24, 2.82], [0.93, 4.16, 8.68], [6.31, 4.47, 2.29], [8.73, 7.62, 7.87], [9.93, 7.51, 1.34], [0.81, 3.88, 4.09], [5.82, 7.24, 4.42], [4.87, 2.22, 1.67], [9.64, 2.44, 9.96], [4.34, 9.06, 5.23], [5.44, 7.44, 1.81], [10.38, 8.04, 4.04], [6.08, 10.25, 7.25], [1.99, 9.43, 3.47], [3.16, 1.89, 3.54], [2.87, 7.57, 1.57], [10.12, 10.01, 2.47], [9.1, 0.66, 4.55], [1.55, 1.19, 1.16], [4.46, 10.19, 2.82], [8.27, 6.05, 5.78], [2.09, 0.25, 5.74], [7.93, 6.55, 2.63], [3.79, 1.52, 10.04], [8.83, 4.4, 8.29], [6.33, 0.08, 4.82], [10.62, 9.5, 6.32], [4.77, 7.88, 9.79], [5.49, 4.63, 4.83], [6.94, 2.26, 3.36], [8.26, 2.82, 6.09], [8.1, 8.71, 4.94], [4.95, 2.09, 5.36], [10.39, 6.39, 9.51], [2.94, 4.23, 5.65], [3.85, 3.98, 8.88], [0.58, 4.67, 1.03], [8.56, 4.89, 0.77], [1.15, 9.3, 0.42], [5.95, 7.34, 7.17], [3.99, 9.85, 0.39], [0.56, 6.34, 6.22], [5.66, 4.99, 7.33], [1.2, 8.33, 8.48], [6.62, 5.74, 9.55], [2.53, 6.41, 9.9], [2.87, 2.15, 7.3], [3.15, 9.89, 8.48]], "Sc": [[4.13, 0.26, 4.67], [9.68, 2.69, 4.48], [4.86, 0.27, 8.72], [4.51, 3.37, 6.97], [1.3, 2.92, 2.27], [7.83, 1.12, 9.91], [9.37, 8.15, 9.96], [9.85, 5.61, 2.3], [8.65, 8.33, 2.81], [7.19, 5.45, 4.14], [4.66, 6.22, 5.85], [4.92, 3.22, 10.57]]}}, "density": {"method": "The volume that VASP's r²SCAN+rVV10 gave after the learned potential's quench.", "known_error": "It was 4% from the measured density (root mean square) in 45 oxide glasses and dense films.", "g_per_cm3": 8.03}, "thermal_conductivity": {"method": "Calculated by the harmonic theory of Allen and Feldman, in r²SCAN+rVV10 without spin, by our plane-wave PAW DFT code. That relaxed the cell's atoms again at its volume, to 0.003 eV/Å, and found its force constants by perturbation theory, at 500 eV and Γ. They were interpolated to 4×4×4 wavevectors, with the long-ranged forces of the Born charges. A mode's diffusivity sums its couplings to the others by the heat flux, and we gave that sum's delta function a Gaussian's standard deviation of 1.2 meV, which is four spacings of the lower half of the modes. The modes have Bose–Einstein statistics, and the structure is frozen at every temperature. Anharmonicity, the long free paths of sound waves, any electrons' heat and a film's interfaces are left out.", "known_error": "It usually reads low, and it failed its check on films. For about 55 bulk oxide glasses at room temperature, it gave a median 0.8 of the measured value, and 0.65 to 1.1 for eight in ten. About a quarter of those were measured as diffusivities, which we multiplied by our own heat capacities. For 19 oxide and nitride films the median was 0.8 too, but that range was 0.5 to 1.6, and it predicted the changes between one laboratory's films no better than assuming none. In–Zn and In–Ga–Zn oxides read 0.45 to 0.75, and no oxide of Hf or Zr could be checked. Other temperatures are nearly unchecked, and the cold values can be much lower still, as Si₃N₄'s was at 100 K.", "at_300_k_w_per_m_k": 0.921, "along_x_y_and_z_at_300_k_w_per_m_k": [0.945, 0.889, 0.928], "by_temperature_w_per_m_k": {"100 K": 0.426, "150 K": 0.612, "200 K": 0.751, "250 K": 0.851, "300 K": 0.921, "400 K": 1.01, "500 K": 1.05, "600 K": 1.08}}, "dielectric_response": {"method": "Perturbation theory in r²SCAN+rVV10 by our DFT code, on a shifted 2×2×2 mesh, with the ions' part from the harmonic modes at Γ. One soft mode can dominate that part in a cell.", "known_error": "These weren't themselves checked against measurements. In 356 oxide cells both constants were a median 2% above those of a method in VASP, whose static constant erred by about 25% against measured oxides. That one was 1.6 to 1.8 times too high for five of nine films with much La or Zr, and only 0.4 to 0.6 of the four highest measured constants, those of Nb₂O₅, SrTa₂O₆, LaLuO₃ and a bismuth borate.", "electronic_dielectric_constant": 4.48, "static_dielectric_constant": 21.7, "mean_born_charges_e": {"Hf": 5.02, "O": -2.52, "Sc": 3.84}}, "notes_on_the_results": {"remarks": ["2 of the 6 melts showed Bragg peaks at first, and ended amorphous only when cooled again, faster."]}, "run_times": ["r²SCAN+rVV10 relaxation, perturbation theory with a field and Allen–Feldman sums in our DFT code (102 atoms): 894 s on 16 vCPUs (AMD EPYC)."]}